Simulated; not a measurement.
{"formula": "Co3Al3Si4", "space_group": "Im-3m", "property": "pair of antisites", "of": {"defect": "Al and Si on each other's sites", "charge": 0}, "method": {"name": "r²SCAN supercell, relaxed in a fixed cell", "program": "dft", "known_error": "It wasn't checked against measurement; in our tests larger cells changed it by up to 0.52 eV, and may change it by more where the two atoms aren't neighbours or leave their sites."}, "notes": ["Two nearby atoms of unlike elements, from among Al, Co and Si, were exchanged in a supercell of 80 atoms that repeats every 11.4 Å, and all atoms were relaxed in the fixed cell.", "The remaining notes are on the crystal's structure and ground state.", "r²SCAN puts the magnetic metals Cr, Fe and Co too low in energy beside many of their compounds, so one that has been made can seem unstable, most of all where that element is among its competing phases."], "structure": {"cell": {"a": 8.037}, "sites": [["Co", "12e", 0.3349, 0, 0], ["Al", "12d", 0.25, 0, 0.5], ["Si", "16f", 0.1608, 0.1608, 0.1608]], "relaxed_in": "r²SCAN", "starting_structure": "a calculated one from the Materials Project"}, "values": {"energy_to_exchange_two_nearby_atoms_eV": 0.17}, "ground_state": {"method": "r²SCAN", "program": "dft", "energy_above_hull_meV_per_atom": 41, "magnetic_order": "none"}, "notes_on_the_results": {"notes": ["The cheapest pair that stays exchanged is Al–Si (3.10 Å), whose exchange takes 0.17 eV.", "The mean distance to the atoms that were nearest to each site goes from 2.41 to 2.33 Å with Si on Al's site (4 Co) and from 2.35 to 2.42 Å with Al on Si's site (3 Co and 1 Si, which end at 2.37 to 2.54 Å).", "A learned potential (PET-OMat) gave DFT its first guesses, and found no other low minimum by pushing the atoms around this pair, leaving aside any in which it goes back. Also relaxed: Al–Co (4.08 Å) from a pushed guess, 4.00 eV higher; Al–Co (4.08 Å) from its first guess, 4.06 eV higher. Al–Co (2.41 Å) doesn't count, since on relaxing one of the two atoms goes back to its own site. A further pair was relaxed only with that potential, which puts Co–Si (2.30 Å) higher, though it can misrank them."]}, "run_times": {"this_property": ["The learned potential PET-OMat, relaxations of a supercell with an antisite pair, 2 runs (80 atoms): 43 s (3 defect positions) and 54 s (1 defect position) on 16 vCPUs.", "r²SCAN relaxation in a fixed cell, 8 runs (80 atoms, 16 k-points): from 70 s (6 steps) to 6.3 min (spin-polarised, 14 steps) on 16 vCPUs, summing to 19 min.", "r²SCAN single point, 9 runs (80 atoms): from 67 s (16 k-points, spin-polarised) to 8.8 min (5×5×5 k-mesh, spin-polarised) on 16 vCPUs, summing to 33 min.", "r²SCAN single point, 2 runs (20 atoms): 8 s (4×4×4 k-mesh) and 23 s (500 k-points) on 4 vCPUs (Intel Xeon).", "Together these used 14 vCPU-hours.", "Its runs, timed or not, include those on the perfect crystal."]}}